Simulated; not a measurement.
{"formula": "CuCr4S8", "space_group": "F-43m", "property": "magnetic ground state among collinear orders", "method": {"name": "r²SCAN", "program": "dft", "known_error": "On metals of V to Ni other than oxides and halides in our tests, it told rightly whether a magnet has a net moment or is an antiferromagnet in 82 of 96, made strong magnets' net moments 14% too large on average, and gave moments to 13 of 22 that have no magnetic order. Its competing phases and elements may have used any of our builds. Put on one zero, their energies agreed within 0.13 meV per atom in nine of ten, but about one magnetic run in fifty ended in another state."}, "notes": ["The moments are spins alone, and a site's is that within a sphere whose radius is about 0.4 of its atom's shortest bond.", "A label such as S1 counts that element's sites, in the structure's order.", "The polarisation is averaged over about 0.1 eV.", "Moments that are too large can reverse the polarisation's sign, as they do in iron.", "In our tests r²SCAN made most magnetic metals' net moments too large, a few by over half. A weak moment can be several times too large, and even a large one may not be real.", "Without a U, r²SCAN can turn an insulating sulfide or selenide with moments into a metal, as r²SCAN did GaV₄S₈ in our tests, though most such metals had no gap in HSE06 either."], "caution": "Some of these results are doubtful; see the notes after them.", "values": {"magnetic_order": "ferromagnetic", "kind_of_order_is_decided_in_this_method": true, "net_moment_μB_per_formula_unit": 9.35, "magnetisation_T": 0.48, "site_moments_μB": {"Cu": -0.23, "Cr": 2.52, "S1": -0.17, "S2": -0.18}, "spin_polarisation_at_fermi_level_percent": 58, "list_of_orders": [{"order": "parallel spins", "energy_meV_per_magnetic_atom": 0}, {"order": "spins opposed in none of the Cr–Cr pairs at 3.25 Å, 2/3 at 3.61 Å and 2/3 at 5.94 Å", "energy_meV_per_magnetic_atom": 78}, {"order": "spins opposed in 2/3 of the Cr–Cr pairs at 3.25 Å, none at 3.61 Å and 2/3 at 5.94 Å", "energy_meV_per_magnetic_atom": 79}, {"order": "spins opposed in 2/3 of the Cr–Cr pairs at 3.25 Å, 2/3 at 3.61 Å and 1/3 at 5.94 Å", "energy_meV_per_magnetic_atom": 112}]}, "structure": {"cell": {"a": 9.702}, "sites": [["Cu", "4a", 0, 0, 0], ["Cr", "16e", 0.3816, 0.3816, 0.3816], ["S", "16e", 0.133, 0.133, 0.133], ["S", "16e", 0.6222, 0.6222, 0.6222]], "relaxed_in": "r²SCAN", "starting_structure": "a calculated one from the Alexandria database"}, "ground_state": {"method": "r²SCAN", "program": "dft", "energy_above_hull_meV_per_atom": 55}, "notes_on_the_results": {"notes": ["By their coarse meshes of k-points, the list's energies can be several meV off.", "This is the lowest state found from 17 collinear starts. The list's distances and energies, per Cr, are from rougher runs with fewer k-points, on one structure close to the final one. With the two compared states relaxed and with the full k-points, the best other state (spins opposed in half of the pairs at 3.25 Å, half at 3.61 Å and half at 5.94 Å) lies 71 meV per Cr higher. The list leaves out further states, from +115 up.", "The best other state has relaxed into a structure that differs from the ground state's by a strain of up to 1.7% and shifts of up to 0.04 Å. A start with parallel spins that is relaxed from there reaches no clearly lower form.", "It isn't a half-metal: the minority spin has a gap of 0.90 eV, but the Fermi level lies 0.29 eV below it."]}}